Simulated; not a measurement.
{"material": "amorphous Sb₂₃Ge₉In₅Se₆₃", "nominal_atomic_percent": {"Ge": 9.0, "In": 5.0, "Sb": 23.0, "Se": 63.0}, "how_its_cells_were_made": "A learned potential (a NEP) cooled 6 melts of about 100 atoms (starting temperature 1200 K) at 0.7 K/ps, under 0.3 GPa, and another, PET-MAD, annealed them. VASP, in r²SCAN+rVV10 without spin, then relaxed each glass's atoms and volume at 0 K. The melts were cooled under a load, which was chosen to bring six trial glasses near their measured densities. So fast a quench leaves more disorder than a real glass has, and the composition may really crystallise or unmix.", "cells": 6, "density": {"method": "The volume that VASP's r²SCAN+rVV10 gave after the learned potential's quench.", "known_error": "It was about 4% under the measured density in 32 chalcogenide glasses and films.", "g_per_cm3": 4.95}, "thermal_conductivity": {"method": "Calculated by the harmonic theory of Allen and Feldman, in r²SCAN+rVV10 without spin, by our plane-wave PAW DFT code. That relaxed each cell's atoms again at its volume, to 0.003 eV/Å, and found its force constants by perturbation theory, at 300 eV and Γ. They were interpolated to 4×4×4 wavevectors, with the long-ranged forces of the Born charges. Those forces are left out in cell 4, where the filled and empty levels at that k-point, which may be a defect's, lie within 0.5 eV, and the levels there are smeared by 0.05 eV. A mode's diffusivity sums its couplings to the others by the heat flux, and we gave that sum's delta function a Gaussian's standard deviation of 0.35 to 0.37 meV, which is four spacings of the lower half of the modes. The modes have Bose–Einstein statistics, and the structure is frozen at every temperature. Anharmonicity, the long free paths of sound waves, any electrons' heat and a film's interfaces are left out.", "known_error": "It usually reads low, and it failed its check on changes. For about 35 chalcogenide glasses and films at room temperature, it gave a median of about 0.75 of the measured value, and 0.6 to 1.15 for eight in ten. Most bulk selenides read about 0.7, as did Ge₂Sb₂Te₅, the best-measured film, while one laboratory's films and two Te-rich glasses mostly read high. It followed the changes among bulk Ge–Ga–Se glasses, but among like tellurides it did worse than assuming none. Other temperatures are unchecked, and many such glasses soften or crystallise below 600 K.", "numerical_tests": "In tests on about ten chalcogenide cells, another k-point moved the value at 300 K by up to 4%, and the recommended 500 eV by about 1% at most. Leaving out the Born charges' forces lowered it by 2 to 6%. VASP's force constants, with our own sum, gave 7% more in one cell. Twice the atoms moved GeSe₂'s by −1 ± 3%.", "cautions": ["Some of these results are doubtful; see the notes after them."], "at_300_k_w_per_m_k": 0.158, "its_standard_error_over_the_cells": 0.006, "by_cell_at_300_k_w_per_m_k": {"1": 0.179, "2": 0.16, "3": 0.158, "4": 0.136, "5": 0.149, "6": 0.165}, "thermal_diffusivity_at_300_k_mm2_per_s": 0.12, "by_temperature_w_per_m_k": {"100 K": 0.142, "150 K": 0.151, "200 K": 0.155, "250 K": 0.157, "300 K": 0.158, "400 K": 0.159, "500 K": 0.16, "600 K": 0.16}, "notes_on_the_results": {"cautions": ["In cell 2, some interpolated modes away from Γ are imaginary, and are left out."]}}, "minimum_thermal_conductivity": {"method": "Cahill and Pohl's formula, for comparison, with the speeds of sound from Voigt's averages of VASP's r²SCAN+rVV10 elastic constants. For those a learned potential proposed how the ions follow a strain.", "known_error": "It reads high. For about 35 chalcogenides, the value at 300 K was a median 1.3 times the measured one, and 1.1 to 2.1 for eight in ten. Such cells' Young's moduli average about 14% under the measured ones, so the speeds are probably a little low.", "longitudinal_and_transverse_speeds_km_per_s": [2.29, 1.2], "at_300_k_w_per_m_k": 0.26, "at_high_temperature_w_per_m_k": 0.27}, "thermodynamics": {"method": "Our harmonic sums over the same r²SCAN+rVV10 modes of our DFT code, at constant volume.", "known_error": "They weren't checked against measurements. They leave out anharmonicity, expansion, the glass transition and the configurational entropy.", "heat_capacity_j_per_g_k": {"100 K": 0.203, "150 K": 0.237, "200 K": 0.252, "250 K": 0.261, "300 K": 0.265, "400 K": 0.27, "500 K": 0.273, "600 K": 0.274}, "vibrational_entropy_at_300_k_j_per_k_and_mole_of_atoms": 43.2, "zero_point_energy_mev_per_atom": 24.1}, "vibrations": {"method": "Our sums over the same harmonic r²SCAN+rVV10 modes and Allen–Feldman diffusivities of our DFT code, with the cells pooled. A participation ratio is 1 where all atoms share a mode's energy equally.", "known_error": "They weren't checked against measurements. In four cells of various glasses, VASP's wavenumbers agreed within about 5 cm⁻¹ (root mean square). So small a cell describes the lowest band poorly, and overstates a localised mode's participation ratio.", "columns": ["per cent of the modes", "their mean diffusivity in mm²/s", "per cent of the conductivity at 300 K", "their mean participation ratio at Γ", "per cent of the infrared intensity at Γ, by the Born charges of cells 1, 2, 3, 5 and 6"], "by_wavenumber_per_cm": {"0 to 20": [2.6, 0.458, 10.4, 0.33, 0.4], "20 to 40": [9.2, 0.287, 22.8, 0.47, 2.2], "40 to 60": [11.9, 0.201, 20.6, 0.47, 3.7], "60 to 80": [11.8, 0.157, 16.0, 0.45, 5.7], "80 to 100": [10.5, 0.112, 10.0, 0.41, 7.0], "100 to 120": [7.6, 0.08, 5.2, 0.33, 6.4], "120 to 140": [5.1, 0.052, 2.2, 0.22, 5.3], "140 to 160": [3.5, 0.039, 1.2, 0.1, 8.6], "160 to 180": [6.0, 0.052, 2.6, 0.17, 15.6], "180 to 200": [8.4, 0.062, 4.2, 0.24, 14.3], "200 to 220": [9.0, 0.044, 3.2, 0.23, 9.1], "220 to 240": [4.5, 0.02, 0.7, 0.1, 3.7], "240 to 260": [1.8, 0.01, 0.1, 0.06, 3.0], "260 to 280": [3.4, 0.014, 0.4, 0.06, 6.6], "280 to 300": [3.0, 0.011, 0.3, 0.05, 5.3], "300 to 320": [1.6, 0.011, 0.1, 0.05, 3.2]}}, "dielectric_response": {"method": "Perturbation theory in r²SCAN+rVV10 by our DFT code, on one shifted k-point, with the ions' part from the harmonic modes at Γ. One soft mode can dominate that part in a cell, so these are medians over cells 1, 2, 3, 5 and 6.", "known_error": "These weren't checked against measurements, and defect levels in a quenched cell's gap can inflate them. In 99 chalcogenide cells the electronic constant was a median 6% above that of a method in VASP, and the static one 9%. In cells 1, 2 and 3, the program warned that the k-points may be too few for this response.", "electronic_dielectric_constant": 9.35, "static_dielectric_constant": 20.3, "mean_born_charges_e": {"Ge": 2.61, "In": 3.12, "Sb": 3.09, "Se": -1.74}}, "run_times": ["r²SCAN+rVV10 relaxation, perturbation theory with a field and Allen–Feldman sums in our DFT code, 5 runs (100 atoms): 1,030 to 1,273 s each on 16 vCPUs (AMD EPYC).", "r²SCAN+rVV10 relaxation, perturbation theory and Allen–Feldman sums in our DFT code (100 atoms): 925 s on 16 vCPUs (AMD EPYC)."]}